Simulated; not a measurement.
{"formula": "Sr2CrTiO6", "space_group": "C2/m", "property": "magnetic ground state among collinear orders", "method": {"name": "r²SCAN+U (U = 1 eV on Cr and 1.4 eV on Ti)", "program": "dft", "known_error": "On oxides and halides with a U in our tests, it told rightly whether a magnet has a net moment or is an antiferromagnet in 158 of 184, missed measured ordered moments by 0.3 μB on average, and gave an order to 10 of 11 that really have none. Its competing phases and elements may have used any of our builds. Put on one zero, their energies agreed within 0.13 meV per atom in nine of ten, but about one magnetic run in fifty ended in another state."}, "notes": ["The moments are spins alone, and a site's is that within a sphere whose radius is about 0.4 of its atom's shortest bond.", "With a U, an order of the d orbitals can distort a crystal far more than it really does."], "caution": "Some of these results are doubtful; see the notes after them.", "structure": {"cell": {"a": 9.513, "b": 5.437, "c": 5.437, "beta": 124.81}, "sites": [["Sr", "4i", 0.2499, 0, 0.7499], ["Cr", "2a", 0, 0, 0], ["Ti", "2d", 0, 0.5, 0.5], ["O", "4i", 0.2514, 0, 0.2467], ["O", "8j", 0.0025, 0.2453, 0.2478]], "relaxed_in": "r²SCAN+U (U = 1 eV on Cr and 1.4 eV on Ti)", "starting_structure": "a calculated one from the Alexandria database"}, "values": {"magnetic_order": "antiferromagnetic", "kind_of_order_is_decided_in_this_method": true, "net_moment_μB_per_formula_unit": 0.0, "site_moments_μB": {"Cr": [1.64, -1.64]}, "list_of_orders": [{"order": "spins opposed in half of the Cr–Cr pairs at 5.46 Å", "energy_meV_per_magnetic_atom": -1.9}, {"order": "the ground state's order (spins opposed in 2/3 of the Cr–Cr pairs at 5.46 Å)", "energy_meV_per_magnetic_atom": -0.5}, {"order": "parallel spins", "energy_meV_per_magnetic_atom": 0}, {"order": "no moments", "energy_meV_per_magnetic_atom": 1361}]}, "ground_state": {"method": "r²SCAN+U", "program": "dft", "energy_above_hull_meV_per_atom": 16}, "notes_on_the_results": {"notes": ["By their coarse meshes of k-points, the list's energies can be several meV off.", "The crystal's structure is within 0.1 Å of space group Fm-3m.", "The crystal's relaxation began in space group Fm-3m with 10 atoms in the primitive cell, and didn't keep that symmetry.", "Spins are parallel out to 5.44 Å, and opposed in all of the Cr–Cr pairs at 5.48 Å and in none at 7.69 Å. The spins form alternating (100) layers, 3.9 Å apart.", "This is the lowest state found from seven collinear starts. The list's distances and energies, per Cr, are from rougher runs with fewer k-points, on the structure relaxed from parallel spins. With the two compared states relaxed and with the full k-points, this state lies 13.5 meV per Cr below parallel spins. The order that is lowest in the list has no final run to set against this one, so the pattern of the opposed spins is in doubt.", "This order ends lower than in the list, after a relaxation that strains the crystal by up to 1.1% and shifts atoms by up to 0.04 Å.", "The electrons with a U may settle in several states, and this is the lowest that a search found in this cell. The orbitals with a U have less symmetry than the starting structure, and the atoms were free to follow. A run that starts from free atoms' orbitals, with high parallel spins, ends instead in a metal. That lies 4 meV per atom above the lowest state that a search of the orbitals finds, with both on a starting guess that a learned potential had relaxed and DFT hadn't.", "In our tests on oxides of tetravalent or pentavalent Cr, so narrow a gap in r²SCAN with a U was typically a quarter of HSE06's. So it may be several times too narrow, though the only one that we could set against measurement was too wide."]}}